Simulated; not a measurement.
{"material": "amorphous In₆₉Ga₃₁ oxide", "family": "amorphous oxide semiconductors", "design": {"base": "In", "second": "Ga", "second_percent": 31, "third": null, "third_percent": 0, "fourth": null, "fourth_percent": 0}, "nominal_atomic_percent": {"Ga": 12.4, "In": 27.6, "O": 60.0}, "method": "One cell of this glass, which learned potentials quenched from the melt and DFT then relaxed. One cell's values scatter about the glass's. Springs kept the hot anions from pairing. So fast a quench leaves more disorder than a real glass has, and the composition may really crystallise or unmix. VASP then calculated the cells in r²SCAN+rVV10 at one k-point, without spin. A cell counts as relaxed if no force is over 0.15 eV/Å. A learned potential proposes how the ions follow a strain or a field, and directions in which it slides are pinned. That can leave one cell's modulus a fifth too high. The moduli are Voigt's averages, an upper bound. Neighbours are counted within 1.32 times the cation's usual distance to its three nearest anions, and their means are over the cations. The mean bond length averages each kind of bond's median. The formation energy is from the elements' crystals and molecules, whose runs had their own cutoff and k-meshes, with no correction. The electrons' responses are plain r²SCAN's. ε∞ is from our DFT code, by perturbation theory on a 3×3×3 mesh, with the cells as VASP had relaxed them. The ions' part of κ is VASP's, with Born charges from a finite field at one k-point. The spectrum is VASP's, of independent electrons on a 3×3×3 mesh, with the empty bands raised by HSE06's shift. Tauc's line is fitted where α is 30,000 to 200,000 per cm, and no gap is given where it ends well below the cells' lowest transitions. The index is at 633 nm, from our DFT code's ε∞, with that spectrum's dispersion.", "check_against_measurements": {"summary": "Against measurements on dense films and bulk glasses of oxides and oxynitrides, this method's mean error, and its root-mean-square error in a change, were: density 1% low and 5% (45 cases); Young's modulus 18% low and 21% (29 cases); index 1% high and 3% (34 cases); dielectric constant κ 3% low and 37% (76 cases); Tauc gap 13% low and 23% (31 cases, and 1 with no value). Over amorphous materials of all sorts, they were 1% high and 2% for 50 bond lengths, and 1% high and 13% for 53 coordination numbers. No formation energy or thermal conductivity was compared. Those cases had ε∞ from VASP's finite field at one k-point, so the index and κ with our DFT code's ε∞ haven't been compared with measurements.", "properties": {"density": {"bar": "met", "least_change_taken_as_resolved": "12%"}, "Young's modulus": {"bar": "missed, with an error in a change of 21% (23% among films), against a bar of 11% and 64% for predicting no change", "least_change_taken_as_resolved": "26%"}, "refractive index": {"bar": "missed, with an error in a change of 4.1% among films, against a bar of 3.5% and 19% for predicting no change", "least_change_taken_as_resolved": "7%"}, "dielectric constant κ": {"bar": "missed, with an error in a change of 37% (45% among films), against a bar of 15% and 90% for predicting no change", "least_change_taken_as_resolved": "57%"}, "mean bond length": {"bar": "missed, with an error in a change of 2.7% among films, against a bar of 2% and 22% for predicting no change", "least_change_taken_as_resolved": "4%"}, "mean coordination number": {"bar": "missed, with an error in a change of 13% (15% among films), against a bar of 10% and 69% for predicting no change", "least_change_taken_as_resolved": "17%"}}}, "atoms_in_the_cell": {"Ga": 13, "In": 27, "O": 60}, "density_g_per_cm3": 6.329, "youngs_modulus_gpa": 119.862, "mean_coordination": 5.275, "mean_bond_length_angstrom": 2.079, "formation_energy_ev_per_atom": -1.852, "static_dielectric_constant": 14.593, "refractive_index": 2.093, "bulk_modulus_gpa": 117.437, "shear_modulus_gpa": 45.065, "electronic_dielectric_constant": 4.163, "hse06_gap_between_levels_at_gamma_ev": 2.605, "failures": [], "structure_from_the_learned_potential": {"cubic_cell_side_angstrom": 10.945, "positions_angstrom": {"Ga": [[3.489, 1.532, 7.754], [2.876, 7.398, 6.041], [7.047, 10.69, 3.982], [5.594, 8.836, 10.212], [2.966, 4.549, 8.127], [4.28, 4.427, 10.554], [1.184, 4.261, 2.959], [6.595, 2.075, 1.688], [8.233, 9.421, 1.293], [0.511, 4.095, 6.696], [6.614, 2.971, 4.893], [1.54, 8.417, 3.292], [3.279, 10.872, 4.792]], "In": [[4.903, 8.896, 2.816], [10.942, 0.754, 8.479], [0.069, 9.182, 0.13], [5.174, 5.336, 2.229], [6.335, 3.382, 7.892], [8.579, 4.921, 2.373], [8.023, 6.472, 10.453], [10.407, 6.782, 4.646], [2.87, 9.63, 8.441], [3.449, 3.974, 5.227], [10.496, 9.93, 5.318], [3.652, 2.362, 2.354], [2.833, 7.584, 10.941], [0.086, 6.196, 0.837], [5.744, 9.989, 6.421], [5.22, 6.799, 7.86], [6.989, 7.473, 4.562], [1.288, 2.874, 10.876], [6.617, 0.572, 9.455], [8.401, 5.539, 7.133], [3.62, 10.894, 0.406], [0.256, 7.031, 8.054], [0.898, 1.809, 4.807], [9.687, 1.324, 2.408], [8.683, 3.158, 10.268], [8.798, 9.059, 7.929], [8.779, 1.682, 6.372]], "O": [[5.104, 1.873, 8.514], [4.012, 5.983, 0.544], [10.541, 2.175, 9.987], [4.692, 10.434, 9.603], [1.781, 7.101, 4.597], [8.44, 6.115, 4.127], [7.515, 9.395, 5.322], [1.457, 10.834, 5.386], [9.809, 10.482, 1.323], [5.159, 10.354, 4.348], [7.625, 0.733, 2.571], [2.927, 9.609, 3.352], [4.506, 8.236, 6.365], [2.714, 3.036, 7.021], [9.275, 7.893, 0.684], [10.306, 5.511, 6.367], [6.439, 7.367, 9.528], [2.862, 3.578, 9.747], [9.438, 5.042, 0.17], [7.964, 1.912, 8.362], [4.961, 3.519, 1.027], [3.225, 4.321, 3.17], [1.362, 7.798, 1.579], [2.084, 0.67, 8.617], [10.83, 2.369, 6.804], [7.083, 9.845, 10.85], [3.135, 1.756, 4.328], [6.813, 6.645, 6.525], [7.024, 5.814, 1.333], [10.345, 9.806, 9.226], [6.324, 3.42, 3.162], [1.175, 5.065, 8.118], [8.647, 2.978, 1.658], [9.863, 0.904, 4.493], [9.655, 10.853, 7.016], [7.103, 9.033, 2.762], [2.088, 9.637, 10.549], [5.3, 3.558, 5.999], [1.266, 3.974, 4.96], [5.174, 6.957, 3.596], [5.008, 0.877, 1.779], [1.785, 8.253, 7.286], [10.034, 8.152, 6.369], [0.854, 7.194, 10.085], [0.522, 2.488, 2.829], [3.865, 10.942, 6.681], [7.005, 2.057, 10.837], [6.911, 9.889, 8.095], [10.7, 5.51, 2.92], [6.974, 1.172, 5.325], [10.694, 8.687, 3.675], [4.807, 4.854, 8.763], [4.451, 8.856, 0.831], [9.137, 7.037, 8.613], [2.362, 1.475, 0.975], [7.714, 4.626, 8.941], [1.39, 4.549, 1.097], [3.461, 5.709, 6.621], [7.934, 3.634, 6.094], [3.945, 7.932, 9.16]]}}, "structure_relaxed_by_dft": {"cubic_cell_side_angstrom": 10.922, "positions_angstrom": {"Ga": [[3.454, 1.585, 7.781], [2.889, 7.429, 5.994], [7.067, 10.62, 3.997], [5.598, 8.827, 10.171], [2.95, 4.574, 8.1], [4.25, 4.384, 10.508], [1.2, 4.26, 2.928], [6.611, 2.028, 1.715], [8.23, 9.4, 1.308], [0.534, 4.082, 6.686], [6.556, 2.906, 4.906], [1.523, 8.434, 3.263], [3.279, 10.867, 4.786]], "In": [[4.897, 8.888, 2.805], [10.891, 0.737, 8.473], [0.077, 9.154, 0.121], [5.138, 5.335, 2.199], [6.312, 3.395, 7.887], [8.592, 4.952, 2.368], [8.007, 6.445, 10.42], [10.395, 6.768, 4.625], [2.869, 9.646, 8.419], [3.442, 3.998, 5.202], [10.467, 9.913, 5.314], [3.73, 2.365, 2.377], [2.836, 7.572, 10.903], [0.107, 6.172, 0.799], [5.736, 10.036, 6.424], [5.203, 6.803, 7.83], [6.942, 7.438, 4.58], [1.301, 2.822, 10.864], [6.598, 0.579, 9.446], [8.401, 5.514, 7.107], [3.616, 10.852, 0.438], [0.264, 7.057, 8.015], [0.902, 1.817, 4.79], [9.681, 1.326, 2.403], [8.667, 3.148, 10.248], [8.749, 9.023, 7.902], [8.772, 1.689, 6.364]], "O": [[5.085, 1.896, 8.535], [3.983, 5.953, 0.515], [10.508, 2.148, 9.994], [4.678, 10.433, 9.59], [1.778, 7.105, 4.562], [8.423, 6.112, 4.125], [7.52, 9.341, 5.363], [1.449, 10.811, 5.363], [9.818, 10.461, 1.316], [5.155, 10.336, 4.348], [7.65, 0.675, 2.578], [2.92, 9.626, 3.314], [4.536, 8.247, 6.315], [2.668, 3.063, 6.984], [9.256, 7.855, 0.686], [10.289, 5.477, 6.32], [6.438, 7.351, 9.487], [2.845, 3.513, 9.683], [9.422, 5.005, 0.175], [7.951, 1.909, 8.353], [4.97, 3.504, 0.996], [3.228, 4.345, 3.147], [1.361, 7.785, 1.558], [2.05, 0.703, 8.629], [10.81, 2.356, 6.812], [7.084, 9.828, 10.838], [3.133, 1.774, 4.326], [6.78, 6.568, 6.505], [7.005, 5.797, 1.334], [10.315, 9.755, 9.195], [6.133, 3.286, 3.185], [1.163, 5.096, 8.112], [8.57, 2.984, 1.752], [9.839, 0.917, 4.492], [9.606, 10.819, 7.004], [7.095, 8.983, 2.78], [2.089, 9.63, 10.52], [5.258, 3.523, 6.022], [1.261, 3.981, 4.927], [5.139, 6.936, 3.583], [5.028, 0.823, 1.789], [1.79, 8.287, 7.239], [10.023, 8.121, 6.356], [0.863, 7.191, 10.039], [0.516, 2.486, 2.803], [3.845, 0.04, 6.691], [7.036, 2.018, 10.842], [6.868, 9.854, 8.111], [10.695, 5.521, 2.889], [6.947, 1.115, 5.368], [10.647, 8.687, 3.653], [4.787, 4.863, 8.733], [4.458, 8.814, 0.822], [9.119, 7.009, 8.589], [2.405, 1.481, 1.014], [7.702, 4.617, 8.929], [1.402, 4.533, 1.058], [3.448, 5.728, 6.585], [7.911, 3.616, 6.047], [3.933, 7.928, 9.115]]}}, "run_times": ["melt and quench on the learned potential PET-MAD-S 1.6 (100 atoms): 5,705 s on 4 vCPUs (Intel Xeon).", "r²SCAN response to a field in our DFT code, 4 runs (100 atoms): 27 to 30 s each on one H100."]}